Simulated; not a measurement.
{"material": "amorphous MgSiO₃ on GaN", "family": "amorphous insulators on GaN and silicon carbide", "design": {"channel": "GaN", "host": "Si", "guest": "Mg", "share": 0.5, "nitrogen": 0}, "what": "one periodic stack of amorphous MgSiO₃ and GaN(0001), with two interfaces", "formula": "Ga120Mg26H18N120O87Si26", "method": "Quenched from the melt with the learned potential PET-MAD, and partly relaxed in r²SCAN with the channel's inner planes held. The barriers use this stack's line-up, HSE06 edges for the channel, and dielectric-dependent PBE0 edges for the vibrating glass. The channel is two mirrored halves, whose backs are capped with hydrogen and face each other across a gap.", "check_against_measurements": {"summary": "Barriers for holes were compared with 18 photoemission values from three groups, mostly of simple oxides on GaN. A change of insulator within one group's values was 0.63 eV off, against 1.03 eV for predicting no change, but among the metal oxides alone it was hardly better than predicting no change. Barriers for electrons failed the same check (1.6 eV off, no better than no change), and oxynitrides, the interface's own dipole and the other properties are unchecked.", "properties": {"barrier for holes": {"bar": "missed, with an error in a change of 0.63 eV, where 0.5 was allowed and predicting no change gives 1.03", "least_change_taken_as_resolved": "0.65 eV"}}, "failed": {"barrier for electrons": "an error in a change of 1.63 eV, against a bar of 0.50 and 1.60 for predicting no change"}}, "known_limit": "Against 12 measured cases on GaN and SiC, ten of this method's conduction edges were within about 0.8 eV, as often high as low. MgO's was about 3 eV too low, and that of an oxide of Al and Ti 1.5 eV too high. So a change in the barrier for electrons between insulators was no better than predicting none.", "caveats": ["By our own rule, a cell is partly crystallised if its cations' strongest Bragg peak is over half a perfect crystal's. Glassy ones have 0.15 to 0.4 of it, and some lie between.", "The hybrid's gaps of these glasses can miss those of real films by about 2 eV either way. Silica's is 9.9 eV against a measured 8.9 (Afanas'ev and Stesmans, 2000), and MgO's barriers on GaN are 2.3 eV for holes and 0.1 for electrons, against a measured 1.2 and 2.8 (Supardan and colleagues, 2019)."], "against_photoemission": "This very pair wasn't compared. In the check's MgO on GaN, the insulator's conduction edge over the channel's valence edge is 2.91 eV below one group's measured value, and the barrier for holes is 1.12 eV above one group's measured value. In the check's SiO₂ on GaN, the barrier for holes is within 0.1 eV of the median of 2 series of measurements (whose values span 1.2 eV). This design may miss by another amount.", "quench_ps": 13.8, "partly_crystallised": false, "strongest_bragg_peak_of_the_cations": 0.174, "barriers_ev": {"electrons": 3.445, "holes": 1.26}, "r2scan_gap_at_one_k_point_ev": 1.946, "largest_force_left_ev_angstrom": 0.095, "structure_from_learned_potential": {"lattice_angstrom": [[9.567, 5.524, 0.0], [-9.567, 5.524, 0.0], [0.0, 0.0, 47.291]], "sites_fractional": [["Ga", 0.9961, 0.4941, 0.5924], ["Ga", 0.1657, 0.8379, 0.5931], ["Ga", 0.9919, 0.9889, 0.5916], ["Ga", 0.1656, 0.3305, 0.5916], ["Ga", 0.334, 0.6673, 0.5861], ["Ga", 0.3319, 0.1635, 0.5916], ["Ga", 0.4994, 0.4948, 0.5961], ["Ga", 0.6672, 0.8342, 0.5948], ["Ga", 0.4969, 0.0043, 0.5928], ["Ga", 0.6686, 0.3304, 0.5938], ["Ga", 0.8371, 0.6633, 0.5947], ["Ga", 0.8364, 0.1603, 0.5946], ["N", 0.1646, 0.6659, 0.5811], ["N", 0.3305, 0.9996, 0.5774], ["N", 0.1626, 0.1613, 0.58], ["N", 0.3358, 0.4996, 0.5798], ["N", 0.4989, 0.8362, 0.5796], ["N", 0.4997, 0.331, 0.5806], ["N", 0.6652, 0.6632, 0.5827], ["N", 0.8279, 0.9956, 0.5784], ["N", 0.6714, 0.1645, 0.5807], ["N", 0.833, 0.4967, 0.5784], ["N", 0.9978, 0.8269, 0.5786], ["N", 0.0, 0.3297, 0.5796], ["Ga", 0.1645, 0.6669, 0.5379], ["Ga", 0.333, 1.0, 0.5373], ["Ga", 0.1659, 0.165, 0.5382], ["Ga", 0.3344, 0.4986, 0.5376], ["Ga", 0.5023, 0.8361, 0.5378], ["Ga", 0.5008, 0.3333, 0.5388], ["Ga", 0.667, 0.6663, 0.5398], ["Ga", 0.8322, 0.9999, 0.538], ["Ga", 0.6682, 0.1671, 0.539], ["Ga", 0.8328, 0.4998, 0.5381], ["Ga", 0.9992, 0.8319, 0.5381], ["Ga", 0.999, 0.3322, 0.5383], ["N", 0.0, 0.5, 0.5248], ["N", 0.1667, 0.8333, 0.5248], ["N", 0.0, 0.0, 0.5248], ["N", 0.1667, 0.3333, 0.5248], ["N", 0.3333, 0.6667, 0.5248], ["N", 0.3333, 0.1667, 0.5248], ["N", 0.5, 0.5, 0.5248], ["N", 0.6667, 0.8333, 0.5248], ["N", 0.5, 0.0, 0.5248], ["N", 0.6667, 0.3333, 0.5248], ["N", 0.8333, 0.6667, 0.5248], ["N", 0.8333, 0.1667, 0.5248], ["Ga", 0.0, 0.5, 0.4835], ["Ga", 0.1667, 0.8333, 0.4835], ["Ga", 0.0, 0.0, 0.4835], ["Ga", 0.1667, 0.3333, 0.4835], ["Ga", 0.3333, 0.6667, 0.4835], ["Ga", 0.3333, 0.1667, 0.4835], ["Ga", 0.5, 0.5, 0.4835], ["Ga", 0.6667, 0.8333, 0.4835], ["Ga", 0.5, 0.0, 0.4835], ["Ga", 0.6667, 0.3333, 0.4835], ["Ga", 0.8333, 0.6667, 0.4835], ["Ga", 0.8333, 0.1667, 0.4835], ["N", 0.1667, 0.6667, 0.4699], ["N", 0.3333, 1.0, 0.4699], ["N", 0.1667, 0.1667, 0.4699], ["N", 0.3333, 0.5, 0.4699], ["N", 0.5, 0.8333, 0.4699], ["N", 0.5, 0.3333, 0.4699], ["N", 0.6667, 0.6667, 0.4699], ["N", 0.8333, 1.0, 0.4699], ["N", 0.6667, 0.1667, 0.4699], ["N", 0.8333, 0.5, 0.4699], ["N", 0.0, 0.8333, 0.4699], ["N", 1.0, 0.3333, 0.4699], ["Ga", 0.1667, 0.6667, 0.4285], ["Ga", 0.3333, 1.0, 0.4285], ["Ga", 0.1667, 0.1667, 0.4285], ["Ga", 0.3333, 0.5, 0.4285], ["Ga", 0.5, 0.8333, 0.4285], ["Ga", 0.5, 0.3333, 0.4285], ["Ga", 0.6667, 0.6667, 0.4285], ["Ga", 0.8333, 1.0, 0.4285], ["Ga", 0.6667, 0.1667, 0.4285], ["Ga", 0.8333, 0.5, 0.4285], ["Ga", 0.0, 0.8333, 0.4285], ["Ga", 1.0, 0.3333, 0.4285], ["N", 0.0, 0.5, 0.415], ["N", 0.1667, 0.8333, 0.415], ["N", 0.0, 0.0, 0.415], ["N", 0.1667, 0.3333, 0.415], ["N", 0.3333, 0.6667, 0.415], ["N", 0.3333, 0.1667, 0.415], ["N", 0.5, 0.5, 0.415], ["N", 0.6667, 0.8333, 0.415], ["N", 0.5, 0.0, 0.415], ["N", 0.6667, 0.3333, 0.415], ["N", 0.8333, 0.6667, 0.415], ["N", 0.8333, 0.1667, 0.415], ["Ga", 0.0, 0.5, 0.3736], ["Ga", 0.1667, 0.8333, 0.3736], ["Ga", 0.0, 0.0, 0.3736], ["Ga", 0.1667, 0.3333, 0.3736], ["Ga", 0.3333, 0.6667, 0.3736], ["Ga", 0.3333, 0.1667, 0.3736], ["Ga", 0.5, 0.5, 0.3736], ["Ga", 0.6667, 0.8333, 0.3736], ["Ga", 0.5, 0.0, 0.3736], ["Ga", 0.6667, 0.3333, 0.3736], ["Ga", 0.8333, 0.6667, 0.3736], ["Ga", 0.8333, 0.1667, 0.3736], ["N", 0.1667, 0.6667, 0.3601], ["N", 0.3333, 1.0, 0.3601], ["N", 0.1667, 0.1667, 0.3601], ["N", 0.3333, 0.5, 0.3601], ["N", 0.5, 0.8333, 0.3601], ["N", 0.5, 0.3333, 0.3601], ["N", 0.6667, 0.6667, 0.3601], ["N", 0.8333, 1.0, 0.3601], ["N", 0.6667, 0.1667, 0.3601], ["N", 0.8333, 0.5, 0.3601], ["N", 0.0, 0.8333, 0.3601], ["N", 1.0, 0.3333, 0.3601], ["H", 0.3333, 1.0, 0.3385], ["H", 0.1667, 0.1667, 0.3385], ["H", 0.3333, 0.5, 0.3385], ["H", 0.5, 0.8333, 0.3385], ["H", 0.6667, 0.6667, 0.3385], ["H", 0.6667, 0.1667, 0.3385], ["H", 0.8333, 0.5, 0.3385], ["H", 0.0, 0.8333, 0.3385], ["H", 1.0, 0.3333, 0.3385], ["Ga", 0.0102, 0.5034, 0.0024], ["Ga", 0.1736, 0.8375, 0.9974], ["Ga", 0.0053, 0.0018, 0.0002], ["Ga", 0.1693, 0.3369, 0.9996], ["Ga", 0.3365, 0.6737, 0.0004], ["Ga", 0.3402, 0.1716, 0.0002], ["Ga", 0.5001, 0.5069, 0.0029], ["Ga", 0.6702, 0.8423, 0.0043], ["Ga", 0.5069, 0.0062, 0.0003], ["Ga", 0.6719, 0.3374, 0.9983], ["Ga", 0.8297, 0.6691, 0.9976], ["Ga", 0.8431, 0.171, 0.999], ["N", 0.1719, 0.6759, 0.0144], ["N", 0.3371, 0.0032, 0.0129], ["N", 0.1731, 0.1693, 0.0138], ["N", 0.3309, 0.504, 0.0138], ["N", 0.5025, 0.8404, 0.0151], ["N", 0.5071, 0.3408, 0.0135], ["N", 0.6698, 0.6718, 0.015], ["N", 0.8407, 0.006, 0.0143], ["N", 0.6767, 0.1738, 0.0127], ["N", 0.8378, 0.5049, 0.0111], ["N", 0.0019, 0.8314, 0.0108], ["N", 0.003, 0.3322, 0.0149], ["Ga", 0.168, 0.6689, 0.0551], ["Ga", 0.3333, 0.9998, 0.0545], ["Ga", 0.1678, 0.1673, 0.0548], ["Ga", 0.3318, 0.5002, 0.0551], ["Ga", 0.4996, 0.8342, 0.0557], ["Ga", 0.501, 0.3338, 0.0549], ["Ga", 0.6677, 0.6672, 0.0557], ["Ga", 0.8352, 0.002, 0.0553], ["Ga", 0.6687, 0.1678, 0.0544], ["Ga", 0.8334, 0.5006, 0.0541], ["Ga", 0.0005, 0.8326, 0.0538], ["Ga", 0.0003, 0.3322, 0.0554], ["N", 0.0, 0.5, 0.0685], ["N", 0.1667, 0.8333, 0.0685], ["N", 0.0, 0.0, 0.0685], ["N", 0.1667, 0.3333, 0.0685], ["N", 0.3333, 0.6667, 0.0685], ["N", 0.3333, 0.1667, 0.0685], ["N", 0.5, 0.5, 0.0685], ["N", 0.6667, 0.8333, 0.0685], ["N", 0.5, 0.0, 0.0685], ["N", 0.6667, 0.3333, 0.0685], ["N", 0.8333, 0.6667, 0.0685], ["N", 0.8333, 0.1667, 0.0685], ["Ga", 0.0, 0.5, 0.1098], ["Ga", 0.1667, 0.8333, 0.1098], ["Ga", 0.0, 0.0, 0.1098], ["Ga", 0.1667, 0.3333, 0.1098], ["Ga", 0.3333, 0.6667, 0.1098], ["Ga", 0.3333, 0.1667, 0.1098], ["Ga", 0.5, 0.5, 0.1098], ["Ga", 0.6667, 0.8333, 0.1098], ["Ga", 0.5, 0.0, 0.1098], ["Ga", 0.6667, 0.3333, 0.1098], ["Ga", 0.8333, 0.6667, 0.1098], ["Ga", 0.8333, 0.1667, 0.1098], ["N", 0.1667, 0.6667, 0.1234], ["N", 0.3333, 1.0, 0.1234], ["N", 0.1667, 0.1667, 0.1234], ["N", 0.3333, 0.5, 0.1234], ["N", 0.5, 0.8333, 0.1234], ["N", 0.5, 0.3333, 0.1234], ["N", 0.6667, 0.6667, 0.1234], ["N", 0.8333, 1.0, 0.1234], ["N", 0.6667, 0.1667, 0.1234], ["N", 0.8333, 0.5, 0.1234], ["N", 0.0, 0.8333, 0.1234], ["N", 1.0, 0.3333, 0.1234], ["Ga", 0.1667, 0.6667, 0.1648], ["Ga", 0.3333, 1.0, 0.1648], ["Ga", 0.1667, 0.1667, 0.1648], ["Ga", 0.3333, 0.5, 0.1648], ["Ga", 0.5, 0.8333, 0.1648], ["Ga", 0.5, 0.3333, 0.1648], ["Ga", 0.6667, 0.6667, 0.1648], ["Ga", 0.8333, 1.0, 0.1648], ["Ga", 0.6667, 0.1667, 0.1648], ["Ga", 0.8333, 0.5, 0.1648], ["Ga", 0.0, 0.8333, 0.1648], ["Ga", 1.0, 0.3333, 0.1648], ["N", 0.0, 0.5, 0.1783], ["N", 0.1667, 0.8333, 0.1783], ["N", 0.0, 0.0, 0.1783], ["N", 0.1667, 0.3333, 0.1783], ["N", 0.3333, 0.6667, 0.1783], ["N", 0.3333, 0.1667, 0.1783], ["N", 0.5, 0.5, 0.1783], ["N", 0.6667, 0.8333, 0.1783], ["N", 0.5, 0.0, 0.1783], ["N", 0.6667, 0.3333, 0.1783], ["N", 0.8333, 0.6667, 0.1783], ["N", 0.8333, 0.1667, 0.1783], ["Ga", 0.0, 0.5, 0.2197], ["Ga", 0.1667, 0.8333, 0.2197], ["Ga", 0.0, 0.0, 0.2197], ["Ga", 0.1667, 0.3333, 0.2197], ["Ga", 0.3333, 0.6667, 0.2197], ["Ga", 0.3333, 0.1667, 0.2197], ["Ga", 0.5, 0.5, 0.2197], ["Ga", 0.6667, 0.8333, 0.2197], ["Ga", 0.5, 0.0, 0.2197], ["Ga", 0.6667, 0.3333, 0.2197], ["Ga", 0.8333, 0.6667, 0.2197], ["Ga", 0.8333, 0.1667, 0.2197], ["N", 0.1667, 0.6667, 0.2332], ["N", 0.3333, 1.0, 0.2332], ["N", 0.1667, 0.1667, 0.2332], ["N", 0.3333, 0.5, 0.2332], ["N", 0.5, 0.8333, 0.2332], ["N", 0.5, 0.3333, 0.2332], ["N", 0.6667, 0.6667, 0.2332], ["N", 0.8333, 1.0, 0.2332], ["N", 0.6667, 0.1667, 0.2332], ["N", 0.8333, 0.5, 0.2332], ["N", 0.0, 0.8333, 0.2332], ["N", 1.0, 0.3333, 0.2332], ["H", 0.3333, 1.0, 0.2548], ["H", 0.1667, 0.1667, 0.2548], ["H", 0.3333, 0.5, 0.2548], ["H", 0.5, 0.8333, 0.2548], ["H", 0.6667, 0.6667, 0.2548], ["H", 0.6667, 0.1667, 0.2548], ["H", 0.8333, 0.5, 0.2548], ["H", 0.0, 0.8333, 0.2548], ["H", 1.0, 0.3333, 0.2548], ["Si", 0.4614, 0.1509, 0.7397], ["Si", 0.8556, 0.1774, 0.8138], ["O", 0.4906, 0.5427, 0.9644], ["O", 0.3732, 0.5666, 0.739], ["O", 0.2896, 0.5841, 0.8237], ["O", 0.1097, 0.5747, 0.8639], ["Si", 0.9168, 0.2742, 0.7246], ["Mg", 0.8584, 0.9726, 0.7184], ["O", 0.5916, 0.5216, 0.7094], ["Mg", 0.6633, 0.0517, 0.7678], ["O", 0.86, 0.8108, 0.8027], ["O", 0.0097, 0.1596, 0.9153], ["O", 0.4235, 0.8555, 0.7166], ["O", 0.5435, 0.724, 0.6823], ["O", 0.0054, 0.4129, 0.9156], ["O", 0.1747, 0.6565, 0.9226], ["O", 0.7346, 0.7783, 0.7303], ["O", 0.086, 0.585, 0.7076], ["O", 0.6436, 0.6344, 0.8705], ["O", 0.7825, 0.2856, 0.8802], ["O", 0.5921, 0.2062, 0.7621], ["O", 0.1023, 0.9159, 0.832], ["O", 0.4069, 0.8727, 0.9172], ["Mg", 0.9009, 0.4774, 0.8669], ["O", 0.8493, 0.4774, 0.6766], ["O", 0.3364, 0.0025, 0.7513], ["Mg", 0.4752, 0.6267, 0.8447], ["O", 0.8008, 0.1138, 0.7335], ["Si", 0.8043, 0.6597, 0.8685], ["Si", 0.9248, 0.5307, 0.707], ["O", 0.3994, 0.5799, 0.8864], ["Si", 0.0404, 0.5244, 0.94], ["O", 0.0232, 0.2666, 0.8103], ["O", 0.0984, 0.0888, 0.8682], ["O", 0.3302, 0.8191, 0.8478], ["O", 0.5664, 0.8324, 0.8332], ["O", 0.575, 0.9756, 0.6726], ["Mg", 0.8628, 0.2231, 0.9165], ["O", 0.37, 0.7293, 0.9632], ["O", 0.533, 0.0454, 0.9615], ["Si", 0.6293, 0.6861, 0.9529], ["Mg", 0.7659, 0.5978, 0.8016], ["O", 0.1889, 0.8897, 0.63], ["Mg", 0.7394, 0.5013, 0.9319], ["O", 0.2747, 0.2567, 0.9076], ["O", 0.0895, 0.4916, 0.9691], ["O", 0.3901, 0.194, 0.9619], ["Mg", 0.136, 0.2197, 0.7009], ["O", 0.3894, 0.4101, 0.8375], ["Mg", 0.1867, 0.0498, 0.7519], ["O", 0.6983, 0.3563, 0.6316], ["O", 0.3121, 0.1686, 0.6349], ["Mg", 0.7581, 0.3987, 0.763], ["O", 0.4956, 0.0038, 0.8061], ["Si", 0.1387, 0.2146, 0.8904], ["O", 0.2027, 0.8429, 0.9574], ["Mg", 0.5925, 0.9144, 0.9311], ["O", 0.871, 0.6337, 0.7193], ["Si", 0.626, 0.8656, 0.6645], ["O", 0.7966, 0.9491, 0.674], ["Mg", 0.4985, 0.5318, 0.6769], ["O", 0.1607, 0.8987, 0.8882], ["Si", 0.2984, 0.7865, 0.9418], ["O", 0.9107, 0.5591, 0.7802], ["Si", 0.0712, 0.6756, 0.7831], ["O", 0.8639, 0.6331, 0.6315], ["O", 0.7743, 0.2559, 0.8022], ["O", 0.8833, 0.1483, 0.6328], ["O", 0.8906, 0.1763, 0.9595], ["O", 0.0653, 0.121, 0.6656], ["Mg", 0.013, 0.3262, 0.6535], ["O", 0.5849, 0.3833, 0.8069], ["Si", 0.476, 0.4407, 0.8086], ["Mg", 0.1921, 0.5099, 0.8923], ["O", 0.0517, 0.0851, 0.7314], ["O", 0.6101, 0.7259, 0.9203], ["O", 0.0473, 0.3367, 0.7469], ["Si", 0.2091, 0.661, 0.8377], ["Si", 0.4876, 0.921, 0.8347], ["O", 0.5538, 0.4737, 0.9165], ["Mg", 0.3766, 0.3465, 0.9399], ["O", 0.9751, 0.4632, 0.6316], ["O", 0.0965, 0.0601, 0.7875], ["Si", 0.7092, 0.1228, 0.8719], ["O", 0.1831, 0.3367, 0.6308], ["Mg", 0.6903, 0.8366, 0.8004], ["O", 0.6592, 0.8364, 0.9653], ["Mg", 0.3651, 0.8474, 0.7567], ["Si", 0.3035, 0.3119, 0.6463], ["Si", 0.3258, 0.0174, 0.6438], ["O", 0.5433, 0.0442, 0.8607], ["O", 0.6754, 0.5356, 0.7588], ["O", 0.8529, 0.6007, 0.8958], ["Si", 0.0722, 0.933, 0.8648], ["O", 0.3781, 0.2357, 0.7368], ["Si", 0.0287, 0.9067, 0.8012], ["Mg", 0.3999, 0.6138, 0.7812], ["O", 0.7615, 0.6618, 0.9593], ["Mg", 0.0375, 0.7492, 0.9169], ["O", 0.8096, 0.0454, 0.7914], ["O", 0.5728, 0.6181, 0.8073], ["O", 0.4536, 0.4495, 0.6346], ["Mg", 0.5785, 0.2065, 0.8049], ["O", 0.4973, 0.1585, 0.9142], ["O", 0.5317, 0.1299, 0.711], ["O", 0.0111, 0.016, 0.9614], ["Mg", 0.4514, 0.4342, 0.7435], ["O", 0.7985, 0.1114, 0.8455], ["O", 0.9373, 0.5844, 0.9452], ["Si", 0.4643, 0.9809, 0.6946], ["O", 0.1957, 0.6692, 0.7657], ["O", 0.0856, 0.8305, 0.7785], ["O", 0.9879, 0.2847, 0.6938], ["Mg", 0.5258, 0.7477, 0.7256], ["Mg", 0.1938, 0.3649, 0.8325], ["O", 0.1324, 0.3341, 0.8723], ["O", 0.6604, 0.3237, 0.9577], ["O", 0.8471, 0.38, 0.7265], ["Mg", 0.3794, 0.9947, 0.8912], ["Si", 0.7237, 0.6248, 0.7291], ["O", 0.1082, 0.6753, 0.816], ["O", 0.8221, 0.5778, 0.8424], ["Si", 0.8427, 0.4861, 0.643], ["O", 0.3694, 0.4107, 0.7825], ["O", 0.9194, 0.9279, 0.6268], ["O", 0.9063, 0.8273, 0.8706], ["Si", 0.0283, 0.1602, 0.9497], ["O", 0.4688, 0.056, 0.6276], ["O", 0.3381, 0.9866, 0.6765], ["O", 0.3135, 0.3471, 0.6794], ["Mg", 0.0211, 0.1724, 0.7713], ["Si", 0.5394, 0.589, 0.8984], ["O", 0.5356, 0.8281, 0.7676], ["O", 0.7113, 0.0467, 0.9013], ["Si", 0.5164, 0.1739, 0.9471], ["Mg", 0.1825, 0.5367, 0.7355], ["O", 0.6169, 0.8353, 0.6312], ["Si", 0.9207, 0.0354, 0.6497], ["O", 0.1759, 0.2945, 0.961]]}, "structure_after_r2scan": {"lattice_angstrom": [[9.567, 5.524, 0.0], [-9.567, 5.524, 0.0], [0.0, 0.0, 47.291]], "sites_fractional": [["Ga", 0.9939, 0.4925, 0.5928], ["Ga", 0.1642, 0.8364, 0.5929], ["Ga", 0.9904, 0.9875, 0.5921], ["Ga", 0.1634, 0.3291, 0.592], ["Ga", 0.3337, 0.6665, 0.5868], ["Ga", 0.3304, 0.1617, 0.5922], ["Ga", 0.4969, 0.4927, 0.5964], ["Ga", 0.6658, 0.8328, 0.5951], ["Ga", 0.4956, 0.003, 0.593], ["Ga", 0.6666, 0.3291, 0.5939], ["Ga", 0.8351, 0.6622, 0.5951], ["Ga", 0.8346, 0.1582, 0.5949], ["N", 0.1634, 0.6642, 0.5811], ["N", 0.3293, 0.999, 0.5774], ["N", 0.1615, 0.1601, 0.5801], ["N", 0.3338, 0.4981, 0.5799], ["N", 0.4979, 0.8354, 0.5796], ["N", 0.4977, 0.3294, 0.5806], ["N", 0.6631, 0.6616, 0.5828], ["N", 0.8268, 0.9943, 0.5784], ["N", 0.6701, 0.1635, 0.5808], ["N", 0.8317, 0.4959, 0.5785], ["N", 0.9959, 0.8257, 0.5787], ["N", 0.998, 0.3282, 0.5797], ["Ga", 0.1644, 0.6667, 0.5382], ["Ga", 0.333, 0.0002, 0.5375], ["Ga", 0.1658, 0.1649, 0.5385], ["Ga", 0.3342, 0.4985, 0.5379], ["Ga", 0.502, 0.836, 0.538], ["Ga", 0.5004, 0.3331, 0.539], ["Ga", 0.6668, 0.6661, 0.5401], ["Ga", 0.8321, 0.9998, 0.5382], ["Ga", 0.6682, 0.1669, 0.5393], ["Ga", 0.8327, 0.4999, 0.5383], ["Ga", 0.9989, 0.8318, 0.5383], ["Ga", 0.9987, 0.332, 0.5385], ["N", 0.0, 0.5, 0.5248], ["N", 0.1667, 0.8333, 0.5248], ["N", 0.0, 0.0, 0.5248], ["N", 0.1667, 0.3333, 0.5248], ["N", 0.3333, 0.6667, 0.5248], ["N", 0.3333, 0.1667, 0.5248], ["N", 0.5, 0.5, 0.5248], ["N", 0.6667, 0.8333, 0.5248], ["N", 0.5, 0.0, 0.5248], ["N", 0.6667, 0.3333, 0.5248], ["N", 0.8333, 0.6667, 0.5248], ["N", 0.8333, 0.1667, 0.5248], ["Ga", 0.0, 0.5, 0.4835], ["Ga", 0.1667, 0.8333, 0.4835], ["Ga", 0.0, 0.0, 0.4835], ["Ga", 0.1667, 0.3333, 0.4835], ["Ga", 0.3333, 0.6667, 0.4835], ["Ga", 0.3333, 0.1667, 0.4835], ["Ga", 0.5, 0.5, 0.4835], ["Ga", 0.6667, 0.8333, 0.4835], ["Ga", 0.5, 0.0, 0.4835], ["Ga", 0.6667, 0.3333, 0.4835], ["Ga", 0.8333, 0.6667, 0.4835], ["Ga", 0.8333, 0.1667, 0.4835], ["N", 0.1667, 0.6667, 0.4699], ["N", 0.3333, 1.0, 0.4699], ["N", 0.1667, 0.1667, 0.4699], ["N", 0.3333, 0.5, 0.4699], ["N", 0.5, 0.8333, 0.4699], ["N", 0.5, 0.3333, 0.4699], ["N", 0.6667, 0.6667, 0.4699], ["N", 0.8333, 1.0, 0.4699], ["N", 0.6667, 0.1667, 0.4699], ["N", 0.8333, 0.5, 0.4699], ["N", 0.0, 0.8333, 0.4699], ["N", 1.0, 0.3333, 0.4699], ["Ga", 0.1667, 0.6667, 0.4285], ["Ga", 0.3333, 1.0, 0.4285], ["Ga", 0.1667, 0.1667, 0.4285], ["Ga", 0.3333, 0.5, 0.4285], ["Ga", 0.5, 0.8333, 0.4285], ["Ga", 0.5, 0.3333, 0.4285], ["Ga", 0.6667, 0.6667, 0.4285], ["Ga", 0.8333, 1.0, 0.4285], ["Ga", 0.6667, 0.1667, 0.4285], ["Ga", 0.8333, 0.5, 0.4285], ["Ga", 0.0, 0.8333, 0.4285], ["Ga", 1.0, 0.3333, 0.4285], ["N", 0.0, 0.5, 0.415], ["N", 0.1667, 0.8333, 0.415], ["N", 0.0, 0.0, 0.415], ["N", 0.1667, 0.3333, 0.415], ["N", 0.3333, 0.6667, 0.415], ["N", 0.3333, 0.1667, 0.415], ["N", 0.5, 0.5, 0.415], ["N", 0.6667, 0.8333, 0.415], ["N", 0.5, 0.0, 0.415], ["N", 0.6667, 0.3333, 0.415], ["N", 0.8333, 0.6667, 0.415], ["N", 0.8333, 0.1667, 0.415], ["Ga", 0.0, 0.5, 0.3736], ["Ga", 0.1667, 0.8333, 0.3736], ["Ga", 0.0, 0.0, 0.3736], ["Ga", 0.1667, 0.3333, 0.3736], ["Ga", 0.3333, 0.6667, 0.3736], ["Ga", 0.3333, 0.1667, 0.3736], ["Ga", 0.5, 0.5, 0.3736], ["Ga", 0.6667, 0.8333, 0.3736], ["Ga", 0.5, 0.0, 0.3736], ["Ga", 0.6667, 0.3333, 0.3736], ["Ga", 0.8333, 0.6667, 0.3736], ["Ga", 0.8333, 0.1667, 0.3736], ["N", 0.1667, 0.6667, 0.3601], ["N", 0.3333, 1.0, 0.3601], ["N", 0.1667, 0.1667, 0.3601], ["N", 0.3333, 0.5, 0.3601], ["N", 0.5, 0.8333, 0.3601], ["N", 0.5, 0.3333, 0.3601], ["N", 0.6667, 0.6667, 0.3601], ["N", 0.8333, 1.0, 0.3601], ["N", 0.6667, 0.1667, 0.3601], ["N", 0.8333, 0.5, 0.3601], ["N", 0.0, 0.8333, 0.3601], ["N", 1.0, 0.3333, 0.3601], ["H", 0.3333, 1.0, 0.3385], ["H", 0.1667, 0.1667, 0.3385], ["H", 0.3333, 0.5, 0.3385], ["H", 0.5, 0.8333, 0.3385], ["H", 0.6667, 0.6667, 0.3385], ["H", 0.6667, 0.1667, 0.3385], ["H", 0.8333, 0.5, 0.3385], ["H", 0.0, 0.8333, 0.3385], ["H", 1.0, 0.3333, 0.3385], ["Ga", 0.0102, 0.504, 0.0025], ["Ga", 0.1734, 0.8374, 0.9977], ["Ga", 0.0051, 0.0023, 0.0002], ["Ga", 0.1682, 0.3373, 0.9993], ["Ga", 0.3361, 0.6738, 0.9999], ["Ga", 0.3394, 0.1716, 0.0002], ["Ga", 0.4998, 0.5068, 0.0027], ["Ga", 0.6699, 0.8421, 0.0038], ["Ga", 0.5061, 0.0062, 0.0003], ["Ga", 0.6713, 0.3373, 0.9983], ["Ga", 0.8294, 0.669, 0.9972], ["Ga", 0.8423, 0.1708, 0.9988], ["N", 0.1723, 0.676, 0.0146], ["N", 0.3369, 0.0038, 0.0132], ["N", 0.1729, 0.1701, 0.0138], ["N", 0.3306, 0.5041, 0.0137], ["N", 0.5024, 0.8404, 0.0149], ["N", 0.5069, 0.341, 0.0135], ["N", 0.67, 0.6721, 0.0149], ["N", 0.8401, 0.0058, 0.0142], ["N", 0.6762, 0.1739, 0.0128], ["N", 0.8377, 0.5052, 0.0111], ["N", 0.0015, 0.8317, 0.011], ["N", 0.0025, 0.3324, 0.0149], ["Ga", 0.1682, 0.669, 0.0551], ["Ga", 0.3333, 0.9999, 0.0544], ["Ga", 0.1678, 0.1674, 0.0546], ["Ga", 0.3316, 0.5002, 0.0549], ["Ga", 0.4995, 0.8343, 0.0554], ["Ga", 0.501, 0.3339, 0.0548], ["Ga", 0.6677, 0.6673, 0.0555], ["Ga", 0.835, 0.0019, 0.0551], ["Ga", 0.6687, 0.1679, 0.0543], ["Ga", 0.8333, 0.5007, 0.0539], ["Ga", 0.0003, 0.8325, 0.0537], ["Ga", 0.0002, 0.3321, 0.0553], ["N", 0.0, 0.5, 0.0685], ["N", 0.1667, 0.8333, 0.0685], ["N", 0.0, 0.0, 0.0685], ["N", 0.1667, 0.3333, 0.0685], ["N", 0.3333, 0.6667, 0.0685], ["N", 0.3333, 0.1667, 0.0685], ["N", 0.5, 0.5, 0.0685], ["N", 0.6667, 0.8333, 0.0685], ["N", 0.5, 0.0, 0.0685], ["N", 0.6667, 0.3333, 0.0685], ["N", 0.8333, 0.6667, 0.0685], ["N", 0.8333, 0.1667, 0.0685], ["Ga", 0.0, 0.5, 0.1098], ["Ga", 0.1667, 0.8333, 0.1098], ["Ga", 0.0, 0.0, 0.1098], ["Ga", 0.1667, 0.3333, 0.1098], ["Ga", 0.3333, 0.6667, 0.1098], ["Ga", 0.3333, 0.1667, 0.1098], ["Ga", 0.5, 0.5, 0.1098], ["Ga", 0.6667, 0.8333, 0.1098], ["Ga", 0.5, 0.0, 0.1098], ["Ga", 0.6667, 0.3333, 0.1098], ["Ga", 0.8333, 0.6667, 0.1098], ["Ga", 0.8333, 0.1667, 0.1098], ["N", 0.1667, 0.6667, 0.1234], ["N", 0.3333, 1.0, 0.1234], ["N", 0.1667, 0.1667, 0.1234], ["N", 0.3333, 0.5, 0.1234], ["N", 0.5, 0.8333, 0.1234], ["N", 0.5, 0.3333, 0.1234], ["N", 0.6667, 0.6667, 0.1234], ["N", 0.8333, 1.0, 0.1234], ["N", 0.6667, 0.1667, 0.1234], ["N", 0.8333, 0.5, 0.1234], ["N", 0.0, 0.8333, 0.1234], ["N", 1.0, 0.3333, 0.1234], ["Ga", 0.1667, 0.6667, 0.1648], ["Ga", 0.3333, 1.0, 0.1648], ["Ga", 0.1667, 0.1667, 0.1648], ["Ga", 0.3333, 0.5, 0.1648], ["Ga", 0.5, 0.8333, 0.1648], ["Ga", 0.5, 0.3333, 0.1648], ["Ga", 0.6667, 0.6667, 0.1648], ["Ga", 0.8333, 1.0, 0.1648], ["Ga", 0.6667, 0.1667, 0.1648], ["Ga", 0.8333, 0.5, 0.1648], ["Ga", 0.0, 0.8333, 0.1648], ["Ga", 1.0, 0.3333, 0.1648], ["N", 0.0, 0.5, 0.1783], ["N", 0.1667, 0.8333, 0.1783], ["N", 0.0, 0.0, 0.1783], ["N", 0.1667, 0.3333, 0.1783], ["N", 0.3333, 0.6667, 0.1783], ["N", 0.3333, 0.1667, 0.1783], ["N", 0.5, 0.5, 0.1783], ["N", 0.6667, 0.8333, 0.1783], ["N", 0.5, 0.0, 0.1783], ["N", 0.6667, 0.3333, 0.1783], ["N", 0.8333, 0.6667, 0.1783], ["N", 0.8333, 0.1667, 0.1783], ["Ga", 0.0, 0.5, 0.2197], ["Ga", 0.1667, 0.8333, 0.2197], ["Ga", 0.0, 0.0, 0.2197], ["Ga", 0.1667, 0.3333, 0.2197], ["Ga", 0.3333, 0.6667, 0.2197], ["Ga", 0.3333, 0.1667, 0.2197], ["Ga", 0.5, 0.5, 0.2197], ["Ga", 0.6667, 0.8333, 0.2197], ["Ga", 0.5, 0.0, 0.2197], ["Ga", 0.6667, 0.3333, 0.2197], ["Ga", 0.8333, 0.6667, 0.2197], ["Ga", 0.8333, 0.1667, 0.2197], ["N", 0.1667, 0.6667, 0.2332], ["N", 0.3333, 1.0, 0.2332], ["N", 0.1667, 0.1667, 0.2332], ["N", 0.3333, 0.5, 0.2332], ["N", 0.5, 0.8333, 0.2332], ["N", 0.5, 0.3333, 0.2332], ["N", 0.6667, 0.6667, 0.2332], ["N", 0.8333, 1.0, 0.2332], ["N", 0.6667, 0.1667, 0.2332], ["N", 0.8333, 0.5, 0.2332], ["N", 0.0, 0.8333, 0.2332], ["N", 1.0, 0.3333, 0.2332], ["H", 0.3333, 1.0, 0.2548], ["H", 0.1667, 0.1667, 0.2548], ["H", 0.3333, 0.5, 0.2548], ["H", 0.5, 0.8333, 0.2548], ["H", 0.6667, 0.6667, 0.2548], ["H", 0.6667, 0.1667, 0.2548], ["H", 0.8333, 0.5, 0.2548], ["H", 0.0, 0.8333, 0.2548], ["H", 1.0, 0.3333, 0.2548], ["Si", 0.4515, 0.1447, 0.7395], ["Si", 0.8462, 0.1774, 0.8133], ["O", 0.4891, 0.5413, 0.9644], ["O", 0.3641, 0.5607, 0.7391], ["O", 0.2811, 0.5812, 0.824], ["O", 0.1012, 0.5725, 0.864], ["Si", 0.9064, 0.2659, 0.7245], ["Mg", 0.8501, 0.9647, 0.719], ["O", 0.5823, 0.5151, 0.7097], ["Mg", 0.6516, 0.0438, 0.7671], ["O", 0.8508, 0.809, 0.8025], ["O", 0.0059, 0.1549, 0.9152], ["O", 0.4185, 0.8507, 0.7165], ["O", 0.5372, 0.7197, 0.6821], ["O", 0.0076, 0.4075, 0.9164], ["O", 0.1715, 0.6552, 0.9225], ["O", 0.7255, 0.7707, 0.7305], ["O", 0.0761, 0.5767, 0.7076], ["O", 0.637, 0.6309, 0.8702], ["O", 0.7789, 0.2845, 0.8801], ["O", 0.5815, 0.1979, 0.762], ["O", 0.0933, 0.9104, 0.8319], ["O", 0.4026, 0.8736, 0.9173], ["Mg", 0.8914, 0.4735, 0.8648], ["O", 0.8409, 0.4704, 0.6768], ["O", 0.3272, 0.9951, 0.7507], ["Mg", 0.4672, 0.6237, 0.8447], ["O", 0.7899, 0.1054, 0.7329], ["Si", 0.7973, 0.6566, 0.8678], ["Si", 0.915, 0.5228, 0.7075], ["O", 0.3934, 0.5768, 0.8867], ["Si", 0.0391, 0.5217, 0.9399], ["O", 0.014, 0.2651, 0.81], ["O", 0.0935, 0.0851, 0.868], ["O", 0.3224, 0.816, 0.8479], ["O", 0.5594, 0.8295, 0.8339], ["O", 0.5705, 0.9725, 0.6726], ["Mg", 0.8608, 0.2203, 0.9157], ["O", 0.3689, 0.7276, 0.9627], ["O", 0.5297, 0.0445, 0.9617], ["Si", 0.6277, 0.6835, 0.9525], ["Mg", 0.7552, 0.595, 0.8008], ["O", 0.1844, 0.8865, 0.6297], ["Mg", 0.7352, 0.4959, 0.931], ["O", 0.2704, 0.256, 0.9072], ["O", 0.0902, 0.4943, 0.9693], ["O", 0.3872, 0.1927, 0.962], ["Mg", 0.1298, 0.213, 0.7016], ["O", 0.381, 0.4073, 0.8379], ["Mg", 0.1759, 0.0398, 0.7524], ["O", 0.6934, 0.3532, 0.6315], ["O", 0.3074, 0.165, 0.635], ["Mg", 0.7512, 0.3891, 0.7643], ["O", 0.4878, 0.9997, 0.8065], ["Si", 0.1339, 0.2116, 0.89], ["O", 0.2012, 0.8403, 0.9583], ["Mg", 0.5887, 0.9101, 0.9301], ["O", 0.8618, 0.6268, 0.7193], ["Si", 0.6208, 0.8617, 0.6646], ["O", 0.7912, 0.9441, 0.674], ["Mg", 0.4914, 0.5269, 0.6772], ["O", 0.155, 0.895, 0.8878], ["Si", 0.295, 0.7849, 0.9418], ["O", 0.9023, 0.556, 0.7799], ["Si", 0.0623, 0.672, 0.7831], ["O", 0.8572, 0.6297, 0.6319], ["O", 0.766, 0.2581, 0.8023], ["O", 0.8799, 0.1453, 0.6331], ["O", 0.8887, 0.1748, 0.9597], ["O", 0.0617, 0.1161, 0.6658], ["Mg", 0.0061, 0.3238, 0.6542], ["O", 0.574, 0.3777, 0.807], ["Si", 0.466, 0.4358, 0.8088], ["Mg", 0.1866, 0.506, 0.8918], ["O", 0.0428, 0.0768, 0.7316], ["O", 0.6064, 0.7223, 0.92], ["O", 0.0366, 0.3285, 0.7468], ["Si", 0.201, 0.6587, 0.8378], ["Si", 0.4802, 0.9177, 0.8351], ["O", 0.5499, 0.4712, 0.9164], ["Mg", 0.3726, 0.3441, 0.9394], ["O", 0.97, 0.461, 0.6318], ["O", 0.0892, 0.0571, 0.788], ["Si", 0.7033, 0.1214, 0.8716], ["O", 0.177, 0.3331, 0.6311], ["Mg", 0.6812, 0.8345, 0.8006], ["O", 0.6586, 0.8344, 0.9649], ["Mg", 0.355, 0.8395, 0.7562], ["Si", 0.2966, 0.3073, 0.6466], ["Si", 0.3209, 0.0126, 0.6439], ["O", 0.5365, 0.0417, 0.861], ["O", 0.6666, 0.5286, 0.759], ["O", 0.8448, 0.5945, 0.8947], ["Si", 0.0655, 0.929, 0.8646], ["O", 0.3686, 0.2298, 0.7368], ["Si", 0.0195, 0.9027, 0.8013], ["Mg", 0.3911, 0.6092, 0.7815], ["O", 0.7591, 0.658, 0.9592], ["Mg", 0.0311, 0.7395, 0.9146], ["O", 0.7993, 0.0444, 0.7912], ["O", 0.5632, 0.6133, 0.8073], ["O", 0.4469, 0.4447, 0.6346], ["Mg", 0.5664, 0.2007, 0.8049], ["O", 0.4954, 0.1595, 0.9144], ["O", 0.5225, 0.1256, 0.7107], ["O", 0.0098, 0.0154, 0.9616], ["Mg", 0.4428, 0.428, 0.7442], ["O", 0.7904, 0.1103, 0.8449], ["O", 0.9326, 0.5782, 0.9442], ["Si", 0.4589, 0.9762, 0.6946], ["O", 0.1851, 0.6637, 0.7654], ["O", 0.0763, 0.827, 0.7783], ["O", 0.979, 0.2763, 0.6939], ["Mg", 0.5185, 0.7413, 0.726], ["Mg", 0.1854, 0.3613, 0.832], ["O", 0.1244, 0.3295, 0.872], ["O", 0.6572, 0.3223, 0.958], ["O", 0.8373, 0.3719, 0.7268], ["Mg", 0.3745, 0.9959, 0.8913], ["Si", 0.7148, 0.6172, 0.7294], ["O", 0.1, 0.6723, 0.8159], ["O", 0.8144, 0.5768, 0.8413], ["Si", 0.837, 0.4829, 0.6434], ["O", 0.3582, 0.4051, 0.7829], ["O", 0.9152, 0.9252, 0.6268], ["O", 0.8996, 0.8239, 0.8709], ["Si", 0.0257, 0.1587, 0.9495], ["O", 0.4639, 0.0522, 0.6277], ["O", 0.3308, 0.9778, 0.6763], ["O", 0.3066, 0.3429, 0.6796], ["Mg", 0.0135, 0.1684, 0.7718], ["Si", 0.5338, 0.5851, 0.8981], ["O", 0.5258, 0.8222, 0.7678], ["O", 0.7077, 0.0447, 0.9008], ["Si", 0.5138, 0.1727, 0.9472], ["Mg", 0.1724, 0.529, 0.7358], ["O", 0.6106, 0.8328, 0.6311], ["Si", 0.9166, 0.0317, 0.6502], ["O", 0.1733, 0.2934, 0.9609]]}, "definitions": "The barrier for holes is the channel's valence edge less the insulator's, and that for electrons is the insulator's conduction edge less the channel's. By our own rule, the glass's valence edge passes over one filled level for every 20 anions, which in oxides usually puts it 0.2 to 0.7 eV under the highest, and with nitrogen can put it further. Its conduction edge passes over up to as many empty levels that are spread over fewer than ten atoms.", "run_times": ["r²SCAN and HSE06 on the channel's crystal (4 atoms): 11 s on 16 vCPUs (Intel Xeon).", "melt, quench and vibrations of the glass with PET-MAD, 6 runs (120 atoms): 3,242 to 4,259 s each on 4 vCPUs (AMD EPYC).", "r²SCAN relaxation of the glass in the DFT code, 6 runs (120 atoms): 161 to 710 s each on 16 vCPUs (Intel Xeon).", "levels of the glass in the DFT code, once with HSE06 and twice with dielectric-dependent PBE0, 6 runs (120 atoms): 285 to 844 s each on 16 vCPUs (AMD EPYC, Intel Xeon).", "melt and quench of the insulator on the channel with PET-MAD, 10 runs (307 atoms): 911 to 2,134 s each on 16 vCPUs (AMD EPYC, Intel Xeon).", "r²SCAN relaxation of the stack in the DFT code, 10 runs (397 atoms): 292 to 1,177 s each on 16 vCPUs (AMD EPYC, Intel Xeon)."]}